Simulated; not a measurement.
{"formula": "Na2Ce3Br8", "space_group": "P1", "property": "refractive index and optical absorption", "method": {"name": "r²SCAN+U by independent particles, moved to HSE06's gap, without excitons, local fields, phonons or spin–orbit coupling", "program": "dft", "known_error": "We have no test on magnets, and in our tests on 54 other crystals with direct gaps over 1.2 eV, it missed the refractive index measured below the gap by 3% on average."}, "notes": ["In a magnet one shift for all transitions is crude, and those within an ion's own shell, which colour many such crystals, are missing. r²SCAN+U misplaces the f levels of Ce, so the transitions from or to them are unreliable.", "Spin–orbit coupling, which is left out, splits a partly filled f shell, and may change the gap and this spectrum markedly.", "The onsets share the error of HSE06's gap. We have no test on such magnets, and in our tests on 44 magnetic insulators of 3d metals HSE06 missed the measured gap by 0.7 eV on average.", "Coordinates of k are in the reciprocal axes of the conventional cell.", "The remaining notes are on the crystal's structure and ground state.", "An order of f orbitals can distort a crystal far more here than it really does.", "In our tests on UO₂, CeO₂ and CeF₃, the gap in r²SCAN+U was about 1 to 3 eV too narrow (against the measured gaps in Chen and Kaltsoyannis, J. Phys. Chem. C 126, 11426, 2022; Lukens et al., Chemical Science, 2023; and Itoh et al., Journal of Luminescence, 2009).", "r²SCAN+U can choose the wrong magnetic order, or give one to a crystal that really has none."], "caution": "Some of these results are doubtful; see the notes after them.", "values": {"refractive_index_at_long_wavelengths": 2.51, "electronic_permittivity": 6.32, "refractive_index_at_589_nm": 1.87, "refractive_index_at_589_nm_by_polarisation": {"nearly perpendicular to the bc plane": 1.7, "nearly perpendicular to the ab plane": 1.92, "at 9° from b": 2.13}, "birefringence_at_long_wavelengths": 1.281, "birefringence_at_589_nm": 0.427, "abbe_number": null, "onset_of_direct_absorption_at_1_per_μm_eV": 0.73, "onset_above_band_gap_eV": 0.01, "onset_of_direct_absorption_at_10_per_μm_eV": 0.85, "direct_absorption_at_589_nm_per_μm": 9.4, "efficiency_of_an_ideal_solar_cell_0.5_μm_thick_by_direct_absorption_percent": 24.1}, "structure": {"cell": {"a": 7.019, "b": 8.354, "c": 8.482, "alpha": 60.58, "beta": 88.31, "gamma": 88.95}, "sites": [["Na", "1a", 0, 0, 0], ["Na", "1a", 0.0634, 0.4571, 0.0874], ["Ce", "1a", 0.0446, 0.711, 0.542], ["Ce", "1a", 0.5194, 0.5174, 0.5408], ["Ce", "1a", 0.5412, 0.9558, 0.5428], ["Br", "1a", 0.1902, 0.8452, 0.7903], ["Br", "1a", 0.2007, 0.3468, 0.8237], ["Br", "1a", 0.3637, 0.8884, 0.2547], ["Br", "1a", 0.3784, 0.3393, 0.3272], ["Br", "1a", 0.6916, 0.1298, 0.7519], ["Br", "1a", 0.7109, 0.5878, 0.8248], ["Br", "1a", 0.8663, 0.6245, 0.2734], ["Br", "1a", 0.882, 0.0944, 0.2894]], "relaxed_in": "r²SCAN+U (U = 1 eV on Ce)", "starting_structure": "a calculated one from the Alexandria database"}, "ground_state": {"method": "r²SCAN+U", "program": "dft", "energy_above_hull_meV_per_atom": 42, "magnetic_order": "ferromagnetic", "kind_of_order_is_decided_in_this_method": false}, "notes_on_the_results": {"notes": ["Every transition is moved up by 0.33 eV, which makes the least direct gap 0.73 eV, as in HSE06. That is also its band gap, to within 0.02 eV.", "The transition across r²SCAN+U's least direct gap, at a point near k = (0.13, 0.01, −0.47), is weak: its Kane energy 2|p|²/m is 0.07 eV, as a mean over polarisations. No transition at that point up to 3.0 eV higher has a mean Kane energy of 1 eV.", "Some polarisation reaches 1 per μm at 0.73 eV, and at 1.35 eV all of them do, a spread of 0.62 eV. The first polarisation lies at 14° from a and the last nearly perpendicular to the ab plane, 87° apart.", "Up to 8 eV, the mean ε₂, smoothed by 0.1 eV, has peaks of 6.3 at 0.9 eV and 1.8 at 3.1 eV.", "Light of 589 nm lies above the direct gap, so the index there is the real part of a complex one, which we haven't tested and which can change fast with the wavelength. The mean index doesn't rise from 656 nm to 486, where it is 1.97 and 1.90, so it has no Abbe number.", "Sunlight (AM1.5G) offers 59.5 mA/cm² above the band gap of 0.72 eV, of which a film 500 nm thick on a mirror, with no reflection at its front, absorbs 58.9. With only the radiative loss of a perfect absorber with that gap, a film's efficiency would be 24.1%.", "Where absorption is strong near so narrow a direct gap, a small error in that gap changes the index greatly, even at long wavelengths. So the index, the permittivity and any birefringence may be far off.", "The remaining notes are on the crystal's structure and ground state.", "The crystal's relaxation began in space group C2/m with 13 atoms in the primitive cell, and didn't keep that symmetry.", "The magnetic order is undecided, since an order that lay near or below parallel spins in rougher runs has no final run on this structure."]}, "run_times": {"this_property": ["HSE06 single point with band energies, 2 runs (13 atoms, 3×3×3 k-mesh, bands at 9 k-points, spin-polarised): 23 to 48 min each on 32 vCPUs (Intel Xeon).", "PBEsol+U single point, 2 runs (13 atoms, 8 k-points, spin-polarised): 52 s to 8.2 min each on 4 vCPUs (Intel Xeon).", "PBEsol+U search for the lowest filling of the orbitals (13 atoms, 8 k-points, spin-polarised, light settings): 1.7 min on 4 vCPUs (Intel Xeon).", "r²SCAN+U single point with independent-particle optics, with its SCF unconverged, 2 runs (13 atoms, 120 k-points, spin-polarised): 8.4 min (1 k-point for the optics, 54 empty bands) and 18 min (111 empty bands) on 16 vCPUs (Intel Xeon).", "r²SCAN+U single point with independent-particle optics, 2 runs (13 atoms, 120 k-points, spin-polarised): 11 min (1 k-point for the optics, 54 empty bands) and 74 min (111 empty bands, k·p interpolation between the k-points) on 16 vCPUs (Intel Xeon).", "Together these used 69 vCPU-hours."]}}